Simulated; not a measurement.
{"formula": "Ca4Co3In16", "space_group": "P4/mmm", "property": "relaxed structure and formation energy", "method": {"name": "r²SCAN", "program": "dft", "known_error": "On magnetic metals in our tests, it missed measured formation enthalpies by 0.08 eV per atom and volumes by 2% on average. Its competing phases and elements may have used any of our builds. Put on one zero, their energies agreed within 0.13 meV per atom in nine of ten, but about one magnetic run in fifty ended in another state."}, "notes": ["A learned potential took the relaxation's first steps, and DFT finished it. No distortion of lower symmetry was looked for, except any that an order of spins or orbitals brings, so the crystal may be unstable against one.", "The hull is built from a list of measured and predicted phases of these elements, in the same method. Most of those were relaxed by a learned potential and then loosely by DFT, which in a few left the potential's cell as it was.", "In our tests the cohesive energies of 22 transition metals missed by 0.4 eV per atom on average, and a compound carries its elements' errors in proportion.", "The states at the Fermi level are averaged over about 0.1 eV.", "A label such as Co1 counts that element's sites, in the structure's order.", "Our list of phases has no other structure of this formula, so none was compared.", "r²SCAN puts the magnetic metals Cr, Fe and Co too low in energy beside many of their compounds, so one that has been made can seem unstable, most of all where that element is among its competing phases. In our tests, the formation energies of CoSb, Co₂P, Zr₂Co, HfCo₂, FeGe, FeSi and Cr₃Si lay about 0.1 to 0.2 eV per atom above measured ones, but those of Pt's alloys with Cr or Fe (CrPt₃, FePt, FePt₃ and Fe₃Pt) lay about as far below."], "caution": "Some of these results are doubtful; see the notes after them.", "structure": {"cell": {"a": 6.573, "c": 12.24}, "sites": [["Ca", "4i", 0, 0.5, 0.1937], ["Co", "1a", 0, 0, 0], ["Co", "2e", 0, 0.5, 0.5], ["In", "2g", 0, 0, 0.2072], ["In", "2h", 0.5, 0.5, 0.2003], ["In", "4j", 0.271, 0.271, 0], ["In", "8r", 0.2497, 0.2497, 0.3823]], "relaxed_in": "r²SCAN", "before_relaxation": {"source": "a calculated one from the Alexandria database", "space_group": "P4/mmm", "cell": {"a": 6.597, "c": 12.415}, "sites": [["Ca", "4i", 0, 0.5, 0.194], ["Co", "1a", 0, 0, 0], ["Co", "2e", 0, 0.5, 0.5], ["In", "2g", 0, 0, 0.2066], ["In", "2h", 0.5, 0.5, 0.201], ["In", "4j", 0.2707, 0.2707, 0], ["In", "8r", 0.2499, 0.2499, 0.3829]]}}, "values": {"formation_energy_eV_per_atom": -0.263, "energy_above_hull_meV_per_atom": 52, "cohesive_energy_eV_per_atom": 2.91, "band_gap_eV": 0.0, "states_at_fermi_level_per_eV_per_atom": 0.41, "unenhanced_sommerfeld_coefficient_mJ_per_K2_per_mol_of_atoms": 0.97, "density_g_per_cm3": 6.83, "volume_Å3_per_atom": 22.99, "magnetic_order": "antiferromagnetic", "kind_of_order_is_decided_in_this_method": true, "net_moment_μB_per_formula_unit": 0.0, "dimensions_of_bonding": 3, "is_polar": false, "nearest_neighbours_Å": {"Co–In": 2.52, "In–In": 2.88, "Ca–In": 3.28}, "neighbours": {"Ca": "12 In (4 at 3.28, 4 at 3.29 and 4 at 3.33 Å)", "Co1": "6 In (4 at 2.52 and 2 at 2.54 Å) [octahedron]", "Co2": "8 In at 2.73 Å [cube]", "In1 and In3": "1 Co at 2.52 to 2.54 Å, 4 In at 3.01 to 3.25 Å and 4 Ca at 3.29 to 3.33 Å", "In2": "8 In (4 at 3.22 and 4 at 3.25 Å) and 4 Ca at 3.29 Å [cuboctahedron]", "In4": "2 Co at 2.73 Å, 7 In at 2.88 to 3.29 Å and 2 Ca at 3.28 Å"}, "shortest_distances_of_other_pairs_Å": {"Ca–Co": 3.75}, "lowest_mixture_of_other_formulas": [{"formula": "CaIn2", "space_group": "P6_3/mmc", "share_of_atoms": 0.522, "formation_energy_eV_per_atom": -0.594, "structure_is_from": "the Materials Project"}, {"formula": "CoIn3", "space_group": "P4_2/mnm", "share_of_atoms": 0.464, "formation_energy_eV_per_atom": -0.011, "structure_is_from": "the Materials Project"}, {"formula": "Co", "share_of_atoms": 0.015}], "energy_above_that_mixture_meV_per_atom": 52}, "notes_on_the_results": {"notes": ["The formation energy is relative to fcc Ca, ferromagnetic fcc Co (lower in r²SCAN than its usual form) and tetragonal In.", "Only some starts reach its moments, and DFT often gives such a metal moments that the real one lacks, so this one's may not be real."]}, "run_times": {"relaxation_and_ground_state": ["The learned potential PET-OMat, first guess at the structure, which DFT may not use (23 atoms): 12 s on 4 vCPUs (AMD EPYC).", "r²SCAN single point (23 atoms, 16 k-points, spin-polarised): 2.2 min on 4 vCPUs (Intel Xeon).", "r²SCAN relaxation, 5 runs (spin-polarised): from 68 s (23 atoms, 64 k-points, 6 steps) to 2.6 min (46 atoms, 36 k-points, 4 steps) on 16 vCPUs (Intel Xeon), summing to 8.6 min.", "r²SCAN single point, 13 runs: from 17 s (23 atoms, 64 k-points, spin-polarised, light settings) to 3.5 min (46 atoms, 98 k-points, spin-polarised) on 16 vCPUs (Intel Xeon), summing to 16 min.", "r²SCAN single point, 2 runs (23 atoms): 24 s (64 k-points, light settings) and 45 s (16 k-points, spin-polarised) on 4 vCPUs (Intel Xeon).", "r²SCAN single point with band energies (46 atoms, 98 k-points, bands at 42 k-points, spin-polarised): 4.6 min on 16 vCPUs (Intel Xeon).", "Together these used 8.0 vCPU-hours."]}}